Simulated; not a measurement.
{"series": "Loss of Et from MHEt3 as a radical, in the gas", "what_changes": "the central atom, M", "about": "These values are gathered from the members' own records, and the series may have further members that aren't given here. A pair of members is compared in the methods that have both. The methods disagree on it if two put it in opposite orders, each by more than any stated margin, and it's otherwise too close to tell if one is within that margin. Signs are counted likewise. A percentage is null where the mean size is within the margin. Agreement between methods doesn't show that they're right.", "quantities": [{"quantity": "the reaction's enthalpy at 298 K, in kJ/mol", "methods_and_checks": ["Single points, in Gaussian bases, on PBE0-D3(BJ) structures, with shared vibrational and spin–orbit terms. CCSD(T) is in a triple-zeta basis, with MP2's correction to quadruple zeta. A member may never have been made. The check that follows covers only the members that are marked as within it. On 36 measured main-group bond enthalpies (nearly all to H, halogens or alkyls, and none of them to Ga or In), ωB97M-V is off by a mean of 10 kJ/mol (3.1%), and passes the marks that were set beforehand."], "members": [{"member": "SiHEt3", "note": "It's within the check.", "ωB97M-V": 370.5, "PBE0-D3(BJ)": 346.4, "r²SCAN-D4": 329.4, "ωB97M(2)": 370.0, "CCSD(T)": 362.8}, {"member": "GeHEt3", "note": "It's within the check.", "ωB97M-V": 315.4, "PBE0-D3(BJ)": 304.7, "r²SCAN-D4": 287.5, "ωB97M(2)": 323.9, "CCSD(T)": 321.4}, {"member": "SnHEt3", "note": "It's within the check.", "ωB97M-V": 269.4, "PBE0-D3(BJ)": 258.2, "r²SCAN-D4": 238.8, "ωB97M(2)": 275.9, "CCSD(T)": 273.4}], "agreement": {"margin": 4.0, "all methods": {"on_each_member's_sign": {"agree": 3, "disagree": 0}, "on_each_pair's_order": {"agree": 3, "disagree": 0}}, "PBE0-D3(BJ) against ωB97M-V": {"on_each_member's_sign": {"agree": 3, "disagree": 0}, "on_each_pair's_order": {"agree": 3, "disagree": 0}, "mean_difference": -15.3, "mean_absolute_difference_as_percent_of_the_mean_size": 4.8, "mean_absolute_difference_in_changes_between_members_as_percent_of_their_mean_size": 13.3}, "r²SCAN-D4 against ωB97M-V": {"on_each_member's_sign": {"agree": 3, "disagree": 0}, "on_each_pair's_order": {"agree": 3, "disagree": 0}, "mean_difference": -33.2, "mean_absolute_difference_as_percent_of_the_mean_size": 10.4, "mean_absolute_difference_in_changes_between_members_as_percent_of_their_mean_size": 13.1}, "ωB97M(2) against ωB97M-V": {"on_each_member's_sign": {"agree": 3, "disagree": 0}, "on_each_pair's_order": {"agree": 3, "disagree": 0}, "mean_difference": 4.83, "mean_absolute_difference_as_percent_of_the_mean_size": 1.6, "mean_absolute_difference_in_changes_between_members_as_percent_of_their_mean_size": 8.9}, "CCSD(T) against ωB97M-V": {"on_each_member's_sign": {"agree": 3, "disagree": 0}, "on_each_pair's_order": {"agree": 3, "disagree": 0}, "mean_difference": 0.767, "mean_absolute_difference_as_percent_of_the_mean_size": 1.9, "mean_absolute_difference_in_changes_between_members_as_percent_of_their_mean_size": 13.6}}}, {"quantity": "the length of the bond that breaks, in Å", "methods_and_checks": ["Relaxed in PBE0-D3(BJ), in the DFT code. On 33 measured gas-phase bond lengths, PBE0-D3(BJ) is off by a mean of 0.009 Å (0.5%), and passes the marks that were set beforehand."], "members": [{"member": "SiHEt3", "PBE0-D3(BJ)": 1.882}, {"member": "GeHEt3", "PBE0-D3(BJ)": 1.96}, {"member": "SnHEt3", "PBE0-D3(BJ)": 2.159}]}]}